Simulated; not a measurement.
{"formula": "SrPdPtSn", "space_group": "R3m", "property": "relaxed structure and formation energy", "method": {"name": "r²SCAN", "program": "our DFT code", "known_error": "On alloys and other crystals with few anions or none in our tests, it missed measured formation enthalpies by 0.05 eV per atom and volumes by 1.5% on average. Its competing phases and elements may have used any of our builds. Put on one zero, their energies agreed within 0.13 meV per atom in nine of ten, but about one magnetic run in fifty ended in another state."}, "notes": ["A learned potential took the relaxation's first steps, and DFT finished it. No distortion of lower symmetry was looked for, except any that an order of spins or orbitals brings, so the crystal may be unstable against one.", "The values with spin–orbit coupling rest on a further run, with no atom moved. All the others leave it out. In our tests on six compounds, our DFT code and VASP differed by 0.01 eV per atom on average in the coupling's effect on the formation energy.", "The hull is built from a list of measured and predicted phases of these elements, in the same method. Most of those were relaxed by a learned potential and then loosely by DFT, which in a few left the potential's cell as it was.", "In our tests the cohesive energies of 22 transition metals missed by 0.4 eV per atom on average, and a compound carries its elements' errors in proportion.", "The states at the Fermi level are averaged over about 0.1 eV.", "The formation energy is relative to fcc Sr (ferromagnetic in r²SCAN, unlike the real metal; the moments lower that metal by about 8 meV per Sr atom), fcc Pd (ferromagnetic in r²SCAN, unlike the real metal; the moments lower that metal by about 10 meV per Pd atom), fcc Pt and grey Sn.", "Our list of phases has no other structure of this formula, so none was compared.", "r²SCAN puts grey tin, the reference for Sn, about 0.1 eV per atom too far below white tin, the metal (against the real difference in Mehl et al., arXiv:2010.07168). So a metal's formation energy can be about 0.1 eV too high for each Sn atom, as our fit to measured intermetallics also finds, with a wide scatter. That changes its energy above the hull only where elemental Sn is a competing phase."], "values": {"formation_energy_eV_per_atom": -0.782, "energy_above_hull_meV_per_atom": 42, "cohesive_energy_eV_per_atom": 4.49, "band_gap_eV": 0.0, "states_at_fermi_level_per_eV_per_atom": 0.46, "unenhanced_sommerfeld_coefficient_mJ_per_K2_per_mol_of_atoms": 1.07, "density_g_per_cm3": 8.78, "volume_Å3_per_atom": 24.0, "magnetic_order": "none", "formation_energy_with_spin_orbit_eV_per_atom": -0.76, "band_gap_with_spin_orbit_eV": 0.0, "states_at_fermi_level_with_spin_orbit_per_eV_per_atom": 0.46, "dimensions_of_bonding": 3, "is_polar": true, "nearest_neighbours_Å": {"Pt–Sn": 2.69, "Pd–Sn": 2.71, "Sr–Pd": 3.11}, "neighbours": {"Sr": "4 Pd (1 at 3.11 and 3 at 3.41 Å), 4 Pt (1 at 3.14 and 3 at 3.39 Å) and 6 Sn (3 at 3.69 and 3 at 3.78 Å)", "Pd": "3 Sn at 2.71 Å, 3 Pt at 2.83 Å and 4 Sr (1 at 3.11 and 3 at 3.41 Å)", "Pt": "3 Sn at 2.69 Å, 3 Pd at 2.83 Å and 4 Sr (1 at 3.14 and 3 at 3.39 Å)", "Sn": "3 Pt at 2.69 Å, 3 Pd at 2.71 Å and 6 Sr (3 at 3.69 and 3 at 3.78 Å) [distorted icosahedron]"}, "lowest_mixture_of_other_formulas": [{"formula": "SrPd4Sn2", "space_group": "I4/mcm", "share_of_atoms": 0.438, "formation_energy_eV_per_atom": -0.678, "structure_is_by_analogy": true}, {"formula": "SrPtSn", "space_group": "Pnma", "share_of_atoms": 0.375, "formation_energy_eV_per_atom": -0.934, "structure_is_from": "the Materials Project"}, {"formula": "SrPt2", "space_group": "Fd-3m", "share_of_atoms": 0.188, "formation_energy_eV_per_atom": -0.946, "structure_is_from": "the Materials Project"}], "energy_above_that_mixture_meV_per_atom": 42}, "structure": {"cell": {"a": 4.593, "c": 15.766}, "sites": [["Sr", "3a", 0, 0, 0], ["Pd", "3a", 0, 0, 0.1975], ["Pt", "3a", 0, 0, 0.8009], ["Sn", "3a", 0, 0, 0.4959]], "relaxed_in": "r²SCAN", "before_relaxation": {"source": "a calculated one from the Alexandria database", "space_group": "R3m", "cell": {"a": 4.627, "c": 15.789}, "sites": [["Sr", "3a", 0, 0, 0], ["Pd", "3a", 0, 0, 0.1992], ["Pt", "3a", 0, 0, 0.7997], ["Sn", "3a", 0, 0, 0.4952]]}}, "notes_on_the_results": {"notes": ["No lower state came from starting with parallel or opposed spins."]}, "run_times": {"relaxation_and_ground_state": ["The learned potential PET-MAD, first guess at the structure, which DFT may not use (4 atoms): 9 s on 4 vCPUs (Intel Xeon).", "Our DFT code, r²SCAN single point, 7 runs: from 8 s (4 atoms, 108 k-points, spin-polarised) to 26 s (8 atoms, 256 k-points, spin-polarised, light settings) on 4 vCPUs (AMD EPYC), summing to 86 s.", "Our DFT code, r²SCAN single point, 2 runs (8 atoms, spin-polarised, light settings): 14 s (216 k-points) and 16 s (256 k-points) on 16 vCPUs (AMD EPYC).", "Our DFT code, r²SCAN relaxation (4 atoms, 448 k-points, 5 steps): 18 s on 4 vCPUs (AMD EPYC).", "Our DFT code, r²SCAN relaxation (4 atoms, 2,560 k-points, 5 steps): 16 s on 16 vCPUs (AMD EPYC).", "Our DFT code, r²SCAN single point with band energies (4 atoms, 675 k-points, bands at 208 k-points): 25 s on 4 vCPUs (AMD EPYC).", "Our DFT code, r²SCAN single point with density of states (4 atoms, 1,600 k-points): 24 s on 4 vCPUs (AMD EPYC).", "Our DFT code, r²SCAN+SOC single point with density of states (4 atoms, 1,600 k-points): 24 s on 16 vCPUs (AMD EPYC).", "Together these used 29 vCPU-minutes."]}}